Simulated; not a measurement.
{"formula": "Ba6Mn5O16", "space_group": "Cmce", "property": "magnetic ground state among collinear orders", "method": {"name": "r²SCAN+U (U = 1.7 eV on Mn)", "program": "dft", "known_error": "On oxides and halides with a U in our tests, it told rightly whether a magnet has a net moment or is an antiferromagnet in 158 of 184, missed measured ordered moments by 0.3 μB on average, and gave an order to 10 of 11 that really have none. Its competing phases and elements may have used one too. Put on one zero, their energies agreed within 0.13 meV per atom in nine of ten, but about one magnetic run in fifty ended in another state."}, "notes": ["The moments are spins alone, and a site's is that within a sphere whose radius is about 0.4 of its atom's shortest bond.", "A label such as Mn1 counts that element's sites, in the structure's order.", "In our tests on oxides, the gap in r²SCAN with a U missed measured ones by 0.5 eV on average, and was about as often too wide as too narrow."], "caution": "Some of these results are doubtful; see the notes after them.", "values": {"magnetic_order": "antiferromagnetic", "kind_of_order_is_decided_in_this_method": true, "net_moment_μB_per_formula_unit": 0.0, "site_moments_μB": {"Mn1": [2.54, -2.54], "Mn2": [2.53, -2.53], "Mn3": [2.46, -2.46], "O2": [0.03, -0.03], "O3": [0.03, -0.03]}, "list_of_orders": [{"order": "the ground state's order (spins opposed in all of the Mn1–Mn2 pairs at 2.48 Å, all of the Mn2–Mn3 pairs at 2.54 Å, all of the Mn3–Mn3 pairs at 3.77 Å, all of the Mn1–Mn3 pairs at 5.80 Å and all of the Mn2–Mn2 pairs at 6.93 Å)", "energy_meV_per_magnetic_atom": -40}, {"order": "spins opposed in all of the Mn1–Mn2 pairs at 2.48 Å, all of the Mn2–Mn3 pairs at 2.54 Å, all of the Mn3–Mn3 pairs at 3.77 Å, none of the Mn1–Mn3 pairs at 5.80 Å and all of the Mn2–Mn2 pairs at 6.93 Å", "energy_meV_per_magnetic_atom": -40}, {"order": "spins opposed in all of the Mn1–Mn2 pairs at 2.48 Å, all of the Mn2–Mn3 pairs at 2.54 Å, half of the Mn3–Mn3 pairs at 3.77 Å, half of the Mn1–Mn3 pairs at 5.80 Å and half of the Mn2–Mn2 pairs at 6.93 Å", "energy_meV_per_magnetic_atom": -39}, {"order": "parallel spins", "energy_meV_per_magnetic_atom": 0}]}, "structure": {"cell": {"a": 5.716, "b": 13.167, "c": 20.071}, "sites": [["Ba", "8f", 0, 0.0838, 0.322], ["Ba", "8f", 0, 0.1239, 0.8363], ["Ba", "8f", 0, 0.1452, 0.5222], ["Mn", "4a", 0, 0, 0], ["Mn", "8f", 0, 0.121, 0.0928], ["Mn", "8f", 0, 0.2543, 0.6885], ["O", "8e", 0.25, 0.2399, 0.25], ["O", "8f", 0, 0.0891, 0.1841], ["O", "8f", 0, 0.1169, 0.684], ["O", "8f", 0, 0.1451, 0.9984], ["O", "16g", 0.2164, 0.2241, 0.1151], ["O", "16g", 0.2232, 0.0183, 0.069]], "relaxed_in": "r²SCAN+U (U = 1.7 eV on Mn)", "starting_structure": "a measured one from the Crystallography Open Database"}, "ground_state": {"method": "r²SCAN+U", "program": "dft", "energy_above_hull_meV_per_atom": 0}, "notes_on_the_results": {"notes": ["By their coarse meshes of k-points, the list's energies can be several meV off.", "Spins are opposed in all of the Mn1–Mn2 pairs at 2.45 Å and in all of the Mn2–Mn3 pairs at 2.53 Å. The pairs that O bridges at over 140° are Mn–O–Mn at 3.78 Å (175°), all opposed.", "This is the lowest state found from 84 collinear starts. The list's distances and energies, per Mn, are from rougher runs with fewer k-points, on the structure relaxed from parallel spins. With the two compared states relaxed and with the full k-points, this state lies 46 meV per Mn below parallel spins. In rougher runs, whose k-points may differ, another magnetic order has nearly the lowest one's energy, and a gap in r²SCAN+U that is about 0.3 eV narrower. The list leaves out further states, from −37 up."]}}